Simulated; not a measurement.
{"formula": "CaSiO3", "space_group": "C2/c", "property": "surface energy and band edges", "of": {"face": "(1 1 2)", "termination": "O (out of SiO4), with O at 0.86 Å, half a plane of Ca2Si2O4 at 1.38 Å, O at 1.73 Å, O at 1.94 Å, CaSi at 2.11 Å, CaO2 at 2.27 Å, SiO3 (out of SiO4) at 2.64 Å and Ca2SiO2 at 3.07 Å beneath it as cut"}, "method": {"name": "r²SCAN on a slab", "program": "dft"}, "notes": ["The cut isn't flat, but goes round some atoms.", "The cut breaks 17.8 Ca–O (2.27 to 2.65 Å) bonds per nm², for the two new faces together.", "The slab is bare and stoichiometric. A learned potential (PET-OMat) chose its cut and starting positions, from which r²SCAN relaxed it, with its middle held.", "The remaining notes are on the crystal's structure and ground state.", "A real form can lie above another if it is made at high pressure or temperature. DFT can also misrank two forms, as r²SCAN puts rutile above anatase, and hcp Co above bcc.", "The gap in r²SCAN is typically 20 to 30% too narrow, by our tests."], "caution": "Some of these results are doubtful; see the notes after them.", "structure": {"cell": {"a": 6.826, "b": 11.846, "c": 19.59, "beta": 90.65}, "sites": [["Ca", "4a", 0, 0, 0], ["Ca", "4e", 0, 0.0045, 0.25], ["Ca", "4e", 0, 0.3288, 0.25], ["Ca", "4e", 0, 0.6578, 0.25], ["Ca", "8f", 0.0111, 0.3355, 0.5004], ["Si", "8f", 0.0933, 0.1703, 0.6279], ["Si", "8f", 0.2016, 0.2027, 0.1222], ["Si", "8f", 0.2066, 0.4615, 0.1249], ["O", "8f", 0.0517, 0.0574, 0.8739], ["O", "8f", 0.0561, 0.2815, 0.8748], ["O", "8f", 0.1096, 0.3327, 0.1237], ["O", "8f", 0.1452, 0.1491, 0.1936], ["O", "8f", 0.1523, 0.1546, 0.0479], ["O", "8f", 0.1547, 0.4876, 0.6974], ["O", "8f", 0.1581, 0.4849, 0.5524], ["O", "8f", 0.1911, 0.1721, 0.7022], ["O", "8f", 0.2009, 0.1703, 0.5565]], "relaxed_in": "r²SCAN", "starting_structure": "a measured one from the Crystallography Open Database", "slab": {"atoms": 240, "thickness_A": 20.2, "surface_cell": {"a": 6.84, "b": 22.98, "gamma": 89.8}}}, "values": {"surface_energy_J_per_m2": null, "ionisation_energy_eV": null, "electron_affinity_eV": null}, "ground_state": {"method": "r²SCAN", "program": "dft", "energy_above_hull_meV_per_atom": 17, "magnetic_order": "none"}, "notes_on_the_results": {"notes": ["More than 3.5 Å below the face, neighbouring atoms move 0.8 Å against each other as the slab relaxes, so it may no longer be a piece of this crystal. So its figures are unreliable, and none is given as a value.", "The remaining notes are on the crystal's structure and ground state.", "The crystal lies 17 meV per atom above another structure of this formula, a measured one (COD 9005777) in space group P-1."], "on_the_method": {"known_error": "None applies, since it gives no value."}}, "run_times": {"this_property": ["The learned potential PET-OMat, first guess at the structure, which DFT may not use (60 atoms): 15 s on 4 vCPUs (AMD EPYC).", "The learned potential PET-OMat, screening and relaxations of candidate slabs, 4 runs: from 5.8 min (at most 128 atoms, 1 face) to 29 min (at most 200 atoms, 8 faces) on 16 vCPUs, summing to 57 min.", "r²SCAN relaxation in a fixed cell, 7 runs (cell with vacuum): from 36 s (120 atoms, 3 k-points, 5 steps) to 3.0 min (240 atoms, 3 k-points, 7 steps) on 16 vCPUs (AMD EPYC), summing to 14 min.", "r²SCAN single point, 16 runs: from 6 s (60 atoms, 15 k-points) to 6.9 min (180 atoms, 24 k-points, cell with vacuum) on 16 vCPUs (AMD EPYC), summing to 23 min.", "r²SCAN single point with band energies, 5 runs: from 5 s (60 atoms, 9 k-points, bands at 1 k-point) to 5.6 min (240 atoms, 3 k-points, bands at 11 k-points, cell with vacuum) on 16 vCPUs (AMD EPYC), summing to 16 min.", "HSE06 single point (60 atoms, 9 k-points): 20 s on 32 vCPUs (AMD EPYC).", "HSE06 single point, 2 runs (2 k-points, cell with vacuum): 3.0 min (120 atoms) and 5.7 min (180 atoms) on 16 vCPUs (AMD EPYC).", "Together these used 32 vCPU-hours.", "These runs were for 5 cuts of its faces together."]}}